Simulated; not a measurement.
{"formula": "CaLaPuO6", "space_group": "P-31c", "property": "electric field gradients and quadrupole couplings", "method": {"name": "r²SCAN+U (U = 1 eV on Pu)", "program": "dft", "known_error": "In our tests on 74 crystals, none a known magnet or with a U, 83 quadrupole couplings lay typically 10% from the measured ones, but small ones can be far off, and in four salts with nearly degenerate d orbitals Fe's Mössbauer splittings were mostly 1.6 to 3 times too large."}, "notes": ["The gradients are for atoms at rest. Vzz is the tensor's principal value of largest size. A coupling is the size of eQVzz/h, for the isotope's tabulated quadrupole moment Q (Stone, IAEA, INDC(NDS)-0833, 2021).", "Spin–orbit coupling is left out, which can move the gradients at and beside Pu. In our tests it moved some heavy elements' by next to nothing, and Bi's in Bi₂Se₃ by over half.", "The gradients are those of the magnetic state, whose order, uneven filling of the orbitals or slight distortion can give a site a gradient or an asymmetry that the structure's symmetry forbids. Where it makes a site's atoms differ, the largest is given. An NQR line leaves out the hyperfine field of that order, which would split it.", "The remaining notes are on the crystal's structure and ground state.", "With spin–orbit coupling a gap in r²SCAN+U is usually too narrow, so it needn't be nearer the real one than the gap without.", "r²SCAN+U can choose the wrong magnetic order, or give one to a crystal that really has none."], "caution": "The crystal's structure or ground state is in some doubt; see the notes after the results.", "structure": {"cell": {"a": 5.747, "c": 9.809}, "sites": [["Ca", "2c", "1/3", "2/3", 0.25], ["La", "2b", 0, 0, 0], ["Pu", "2d", "2/3", "1/3", 0.25], ["O", "12i", 0.0423, 0.3764, 0.6376]], "relaxed_in": "r²SCAN+U (U = 1 eV on Pu)", "starting_structure": "a calculated one from the Alexandria database"}, "values": {"sites": {"Ca": {"Vzz_1e21_V_per_m2": 2.74, "asymmetry": 0.0, "isotope": "43Ca", "quadrupole_coupling_size_MHz": 2.71, "highest_NQR_line_MHz": 0.58}, "La": {"Vzz_1e21_V_per_m2": 4.48, "asymmetry": 0.0, "Vzz_axis": "along c", "isotope": "139La", "quadrupole_coupling_size_MHz": 22.3, "highest_NQR_line_MHz": 4.78}, "Pu": {"Vzz_1e21_V_per_m2": null}, "O": {"Vzz_1e21_V_per_m2": 5.1, "asymmetry": 0.07, "isotope": "17O", "quadrupole_coupling_size_MHz": 3.16, "highest_NQR_line_MHz": 0.947}}}, "ground_state": {"method": "r²SCAN+U", "program": "dft", "energy_above_hull_meV_per_atom": 71, "magnetic_order": "antiferromagnetic", "kind_of_order_is_decided_in_this_method": false}, "notes_on_the_results": {"notes": ["In 10²¹ V/m², Vzz comes out as +13.7 (asymmetry 0.00) at Pu. That isn't given as a value, since the f shell may be partly filled, and this calculation can't be relied on for which of its orbitals are filled.", "The remaining notes are on the crystal's structure and ground state.", "The ground state's moments on plutonium are the spins alone, without the orbital moments that spin–orbit coupling brings. The real moments on plutonium, and their order, may be quite different, or they may vanish.", "The magnetic order is undecided, since the lowest states are too close to rank with confidence.", "The gap depends on the order: in r²SCAN+U and on the same k-points, another state, with a net moment of 1.0 μB per formula unit, has a gap that is 0.06 eV narrower.", "The electrons with a U may settle in several states, and this is the lowest that a search found in this cell."]}, "run_times": {"this_property": ["r²SCAN+U single point with electric field gradients (18 atoms, 196 k-points, spin-polarised): 22 s on 16 vCPUs (AMD EPYC)."]}}